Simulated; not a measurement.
{"formula": "La2PtAl3", "space_group": "P6_3/mmc", "property": "optical response and colour of a metal", "method": {"name": "r²SCAN", "program": "dft", "known_error": "In our tests on 21 metals, its reflectance near 633 nm missed the measured one by 4 percentage points in the median, but by 19 to 28 in copper, TiN and AuAl₂, and in an earlier test by 38 in VN."}, "notes": ["The spectrum is that of independent particles, without local fields or spin–orbit coupling. The free electrons' damping isn't calculated, but taken as 0.1 eV. The transitions between bands are smeared by 0.1 eV, and their lifetimes, which would smooth peaks and dips, are left out.", "A reflectance is a flat surface's at normal incidence, and the colour is that of its mirror reflection in daylight. They and ε are means over polarisations. The film is free-standing and has that mean ε, and the sunlight is AM1.5G. The sphere is far smaller than the wavelength, and a value for a range is a mean over photon energy.", "r²SCAN misplaces the f levels of La, so the transitions from or to them are unreliable.", "The lowest plasmon is taken as the first energy at which ε₁ rises through zero with an ε₂ under 2, or under 5 if that zero is sharp. The strongest peak of energy loss can lie far higher. Over 8 eV ε₁ often grazes zero, so the plasmon can be many eV wide, and another zero could have counted. Its energy hasn't been tested against measurement."], "structure": {"cell": {"a": 5.87, "c": 8.569}, "sites": [["La", "4f", "1/3", "2/3", 0.0694], ["Pt", "2a", 0, 0, 0], ["Al", "6h", 0.8428, 0.6856, 0.25]], "relaxed_in": "r²SCAN", "starting_structure": "a calculated one from the Alexandria database"}, "values": {"unscreened_plasma_energy_of_free_electrons_eV": 3.44, "least_unscreened_plasma_energy_over_polarisations_eV": 3.09, "polarisation_of_plasmon_and_onset": "along c", "lowest_plasmon_eV": 12.75, "interband_onset_eV": null, "reflectance_percent": {"450 nm": 58, "550 nm": 59, "633 nm": 56, "650 nm": 56}, "permittivity_at_633_nm": {"ε1": 1.7, "ε2": 25}, "interband_ε2": {"0.5 eV": 57, "0.75 eV": 49, "1 eV": 34, "1.25 eV": 30, "1.5 eV": 23, "2 eV": 25, "3 eV": 13, "5 eV": 8.3}, "colour_CIELAB": {"L*": 81, "a*": -1, "b*": 0, "C*": 1}, "sunlight_absorbed_by_an_opaque_piece_percent": 41, "daylight_through_a_10_nm_film_percent": 18, "width_of_hyperbolic_range_eV": 0.0, "absorption_of_a_small_sphere_in_water_um2_per_um3": {"400 to 700 nm": 14, "700 to 1350 nm": 5.0}, "mean_interband_ε2_from_800_to_2500_nm": 37}, "ground_state": {"method": "r²SCAN", "program": "dft", "energy_above_hull_meV_per_atom": 32, "magnetic_order": "none"}, "notes_on_the_results": {"notes": ["The free electrons' plasma energy is 3.44 eV (3.1 across c and 4.0 along c). The plasmon is given for light polarised along c, where the crystal conducts best. That polarisation's ε₁ first rises through zero at 0.55 eV, but with an ε₂ of 59 that is too damped to count as a plasmon. The lowest zero that is sharp, or has little loss, is the plasmon at 12.75 eV.", "Up to 8 eV, the mean ε₂ of the transitions between bands has a local peak of 11 at 4.7 eV. For light polarised along c, the ε₂ of the transitions between bands is already over 1 at 0.3 eV, the lowest energy that is looked at, so no onset is given. A clear window, in which it stays under 1 just above the plasmon, is looked for only where the plasmon lies under 5 eV.", "Between 0.5 and 5 eV, a small sphere of it in water absorbs with its most prominent peak at 4.12 eV, where its cross-section for each volume is 51 μm² per μm³ and ε is −2.1 + 7.4i for the polarisation that absorbs most. By 5 eV that cross-section has risen further, to 63. The sphere's plasmon needs ε₁ near −3.5 and a small ε₂.", "From 1.00 eV to 1.50 eV, ε₁ is negative for one polarisation and positive for another, and that is the widest of several such stretches. But to count as hyperbolic it has to be larger in size than ε₂ in both, and no such range is 0.05 eV wide. Within that stretch it comes nearest at 1.45 eV, where ε is 2.3 + 23i across c and −2.4 + 26i along c."]}, "run_times": {"this_property": ["r²SCAN single point with independent-particle optics (12 atoms, 320 k-points, 181 bands, k·p interpolation between the k-points): 1.7 min on 4 vCPUs (AMD EPYC)."]}}